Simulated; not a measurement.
{"formula": "ScRu3C", "space_group": "Pm-3m", "property": "phonon spectrum", "method": {"name": "harmonic phonons by finite displacements in r²SCAN", "program": "The DFT code for the forces and phonopy 4.13 for the interpolation, with our own scripts for the force constants and sums", "known_error": "In our tests on crystals that r²SCAN makes metals without moments, the entropy at 298 K was typically 2% from the measured one and at worst 13% too low (13 crystals), the highest optical frequency at Γ, without any longitudinal shift, typically 4% and at worst 14% (14), and the zone's boundary wasn't tested."}, "notes": ["The force constants are from frozen waves at 5 distinct wavevectors, on a superlattice that is at least 11 Å across.", "The electrons are smeared by 0.15 eV, which weakens any anomaly that comes from the Fermi surface.", "The sums over the modes are given whether or not the crystal survives to each temperature, and leave out anharmonicity, thermal expansion and the electrons' part.", "The k-points can move a metal's low modes far: in our tests a denser mesh raised one by half in one metal, and made a large imaginary one real in another.", "An instability that the Fermi surface causes between the calculated wavevectors could be missed, as could a weak one to a uniform strain.", "The Debye temperature is that of a Debye spectrum with the same mean frequency, and can lie far from the usual one, which rests on the sound waves.", "The dispersion's lines are in the reciprocal axes of the conventional cell, and run from Γ up to the wave that doubles the primitive cell. A point with * is interpolated, which is least sure for the lowest branches, and can make a real mode imaginary."], "structure": {"cell": {"a": 4.056}, "sites": [["Sc", "1a", 0, 0, 0], ["Ru", "3c", 0, 0.5, 0.5], ["C", "1b", 0.5, 0.5, 0.5]], "relaxed_in": "r²SCAN", "starting_structure": "a calculated one from the Materials Project"}, "values": {"has_imaginary_modes": false, "highest_frequency_cm-1": 738, "optical_frequencies_at_gamma_cm-1": [135, 135, 135, 154, 154, 154, 217, 217, 217, 518, 518, 518], "frequencies_at_zone_boundary_cm-1": {"R": [104, 104, 104, 158, 158, 158, 202, 202, 212, 212, 212, 308, 728, 728, 728], "X": [118, 118, 152, 152, 154, 154, 169, 191, 221, 221, 229, 260, 503, 503, 737], "M": [119, 154, 154, 160, 171, 173, 173, 206, 215, 220, 220, 291, 499, 730, 730]}, "dispersion_cm-1": {"(ζ, 0, 0)": {"ζ = 0": [0, 0, 0, 135, 135, 135, 154, 154, 154, 217, 217, 217, 518, 518, 518], "ζ = 1/8*": [42, 42, 70, 138, 138, 145, 156, 156, 179, 218, 218, 220, 517, 517, 555], "ζ = 1/4*": [79, 79, 122, 144, 144, 159, 159, 165, 219, 219, 222, 225, 514, 514, 637], "ζ = 3/8*": [106, 106, 148, 148, 156, 158, 158, 184, 221, 221, 228, 250, 507, 507, 710], "ζ = 1/2": [118, 118, 152, 152, 154, 154, 169, 191, 221, 221, 229, 260, 503, 503, 737]}, "(ζ, ζ, 0)": {"ζ = 0": [0, 0, 0, 135, 135, 135, 154, 154, 154, 217, 217, 217, 518, 518, 518], "ζ = 1/8*": [57, 60, 97, 141, 145, 147, 158, 180, 182, 218, 219, 222, 517, 550, 558], "ζ = 1/4*": [96, 112, 151, 155, 158, 162, 164, 207, 220, 220, 224, 236, 512, 628, 642], "ζ = 3/8*": [118, 149, 158, 159, 168, 169, 172, 208, 218, 220, 221, 276, 504, 701, 707], "ζ = 1/2": [119, 154, 154, 160, 171, 173, 173, 206, 215, 220, 220, 291, 499, 730, 730]}, "(ζ, ζ, ζ)": {"ζ = 0": [0, 0, 0, 135, 135, 135, 154, 154, 154, 217, 217, 217, 518, 518, 518], "ζ = 1/8*": [68, 68, 117, 147, 147, 147, 182, 182, 184, 219, 219, 223, 550, 550, 562], "ζ = 1/4": [109, 109, 152, 159, 159, 171, 209, 209, 220, 220, 220, 249, 627, 627, 649], "ζ = 3/8*": [116, 116, 126, 159, 159, 171, 207, 207, 215, 215, 215, 293, 700, 700, 710], "ζ = 1/2": [104, 104, 104, 158, 158, 158, 202, 202, 212, 212, 212, 308, 728, 728, 728]}}, "density_of_states": {"bin_width_cm-1": 40, "percent_of_modes": [0, 1, 7, 20, 20, 27, 4, 1, 0, 0, 0, 0, 3, 3, 2, 2, 3, 3, 3]}, "mean_frequency_cm-1": 269, "mean_frequency_by_element_cm-1": {"Sc": 211, "Ru": 177, "C": 606}, "debye_temperature_of_the_mean_frequency_K": 517, "widest_gap_cm-1": 191, "branch_groups": [{"branches": 12, "range_cm-1": [0, 308], "kinetic_energy_percent": {"Ru": 74, "Sc": 25}}, {"branches": 3, "range_cm-1": [499, 738], "kinetic_energy_percent": {"C": 95}}], "zero_point_energy_meV_per_atom": 50.1, "vibrational_free_energy_meV_per_atom": {"50 K": 50, "100 K": 48, "200 K": 35, "298 K": 14, "600 K": -92, "1000 K": -290}, "vibrational_entropy_J_per_K_mol_atoms": {"50 K": 1.2, "100 K": 6.6, "200 K": 17.2, "298 K": 25.2, "600 K": 41.0, "1000 K": 53.4}, "isochoric_heat_capacity_J_per_K_mol_atoms": {"50 K": 3.8, "100 K": 11.9, "200 K": 18.5, "298 K": 21.1, "600 K": 23.8, "1000 K": 24.5}, "isochoric_specific_heat_at_298_K_J_per_g_K": 0.294, "mean_on_site_force_constant_N_per_m": {"Sc": 121, "Ru": 213, "C": 271}, "rms_displacement_along_one_axis_at_298_K_Å": {"Sc": 0.067, "Ru": 0.057, "C": 0.062}, "rms_displacement_along_one_axis_at_0_K_Å": {"Sc": 0.043, "Ru": 0.032, "C": 0.051}}, "ground_state": {"method": "r²SCAN", "program": "dft", "energy_above_hull_meV_per_atom": 0, "magnetic_order": "none"}, "notes_on_the_results": {"notes": ["The zone's boundary is listed only where a wave doubles the cell. The softest mode there has 100% of its kinetic energy on Ru. Ru moves furthest."]}, "run_times": {"this_property": ["r²SCAN single point (5 atoms, 12×12×12 k-mesh): 12 s on 4 vCPUs (Intel Xeon).", "r²SCAN single point, 11 runs: from 23 s (5 atoms, 12×12×12 k-mesh) to 2.0 min (20 atoms, 432 k-points) on 16 vCPUs (Intel Xeon), summing to 8.9 min.", "phonopy, phonon spectrum and thermal properties from given force constants (5 atoms): 1 s on 4 vCPUs (AMD EPYC).", "phonopy, phonon density of states from given force constants (5 atoms): 2 s on 4 vCPUs (AMD EPYC).", "phonopy, phonon dispersion from given force constants (5 atoms): 2 s on 4 vCPUs (AMD EPYC).", "Together these used 2.4 vCPU-hours."]}}